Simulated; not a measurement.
{"formula": "Cs2PbNp2Se6", "space_group": "C2/m", "property": "magnetic ground state among collinear orders", "method": {"name": "r²SCAN+rVV10", "program": "dft", "known_error": "On compounds of Ce, Yb and the actinides in our tests, it told rightly whether a magnet has a net moment or is an antiferromagnet in 29 of 41, and gave moments to 30 of 43 that have no magnetic order. Its competing phases and elements may have used any of our builds. Put on one zero, their energies agreed within 0.13 meV per atom in nine of ten, but about one magnetic run in fifty ended in another state."}, "notes": ["The moments are spins alone, and a site's is that within a sphere whose radius is about 0.4 of its atom's shortest bond.", "A label such as Se1 counts that element's sites, in the structure's order.", "A partly filled 5f shell has several states in r²SCAN, and a calculation can end in one that is up to 0.1 eV per atom above the lowest, with another gap and another ranking of the magnetic orders.", "The moments on neptunium are the spins alone, without the orbital moment, which opposes the spin and is usually as large or larger. The real moments on neptunium, and their order, may be quite different, or they may vanish.", "The fillings of the 5f orbitals in these states weren't compared, so some of the difference between them may not be a coupling of the spins.", "r²SCAN puts the filled 5f levels of neptunium too high and the empty ones too low, so the real gap may be much wider than r²SCAN's. The ground state leaves out spin–orbit coupling, which may narrow or close its gap."], "caution": "Some of these results are doubtful; see the notes after them.", "structure": {"cell": {"a": 7.349, "b": 12.794, "c": 8.69, "beta": 104.97}, "sites": [["Cs", "4g", 0, 0.1574, 0], ["Pb", "2c", 0, 0, 0.5], ["Np", "4h", 0, 0.334, 0.5], ["Se", "4i", 0.3028, 0, 0.312], ["Se", "8j", 0.2351, 0.1794, 0.6858]], "relaxed_in": "r²SCAN+rVV10", "starting_structure": "a calculated one from the Alexandria database"}, "values": {"magnetic_order": "antiferromagnetic", "kind_of_order_is_decided_in_this_method": true, "net_moment_μB_per_formula_unit": 0.0, "site_moments_μB": {"Np": [3.06, -3.06], "Se1": [0.07, -0.07, 0.0], "Se2": [0.07, -0.07, 0.0]}, "list_of_orders": [{"order": "the ground state's order (spins opposed in 1/3 of the Np–Np pairs at 4.23 Å, half at 7.30 Å, 3/4 at 7.34 Å and all at 8.74 Å)", "energy_meV_per_magnetic_atom": -116}, {"order": "spins opposed in none of the Np–Np pairs at 4.23 Å, none at 7.30 Å, none at 7.34 Å and all at 8.74 Å", "energy_meV_per_magnetic_atom": -0.1}, {"order": "parallel spins", "energy_meV_per_magnetic_atom": 0}, {"order": "spins opposed in 1/3 of the Np–Np pairs at 4.23 Å, none at 7.30 Å, all at 7.34 Å and all at 8.74 Å", "energy_meV_per_magnetic_atom": 19.3}, {"order": "spins opposed in all of the Np–Np pairs at 4.23 Å, none at 7.30 Å, none at 7.34 Å and all at 8.74 Å", "energy_meV_per_magnetic_atom": 30}]}, "ground_state": {"method": "r²SCAN+rVV10", "program": "dft", "energy_above_hull_meV_per_atom": 0}, "notes_on_the_results": {"notes": ["By their coarse meshes of k-points, the list's energies can be several meV off.", "Spins are opposed in 1/3 of the Np–Np pairs at 4.25 Å.", "This is the lowest state found from 13 collinear starts. The list's distances and energies, per Np, are from rougher runs with fewer k-points, on the structure relaxed from parallel spins. With the two compared states relaxed and with the full k-points, this state lies 116 meV per Np below parallel spins. The list leaves out further states, from +19.6 up. In the list, the states at −0.1 and 0 are metals.", "A further run with spin–orbit coupling didn't finish."]}}